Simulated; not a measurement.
{"property": "adsorption energy", "adsorbate": "AlMe2Cl", "adsorbate_name": "chlorodimethylaluminium", "adsorbate_formula": "C2H6AlCl", "surface": "bare NiSi(010), in the setting Pnma, whose b is the shortest axis", "series": ["Adsorption of the methylaluminium chlorides on bare NiSi(010), in the setting Pnma, whose b is the shortest axis, changing the number of Cl", "Adsorption of compounds of Al on bare NiSi(010), in the setting Pnma, whose b is the shortest axis, changing the ligands", "Adsorption of AlMe2Cl on bare silicides and aluminides, changing the compound"], "definition": "The energy of the slab with one adsorbate, less those of the relaxed clean slab and the free adsorbate, so that a negative one means binding. It has no zero-point, thermal or spin–orbit term.", "method": "Plane-wave PAW DFT, with a dipole correction and Gaussian smearing of 0.2 eV, extrapolated to none. r²SCAN+rVV10 relaxed the slabs at a cutoff of 570 eV with a shifted 2×2 mesh, and their energies are single points with a shifted 3×3 mesh. rev-vdW-DF2 and vdW-DF2 each relaxed the lowest structure and its references again, with no search of its own (so a looser form may be lower in it) and with the slab scaled to its own lattice, at 510 eV (570 for vdW-DF2). The free adsorbate is in a box, at Γ with 0.01 eV of smearing, relaxed from a conformer that the learned potential OrbMol chose. The DFT code's cutoffs are the middle of a smooth edge, and its single points have its search for lower electronic states. The slab's runs have no spin.", "slab": "The slab was cut from the bulk crystal, with 5 atomic layers. The lowest 2 are held at the bulk's places. Its cell has 40 Ni and 40 Si, and one adsorbate on one side, which is 0.89 per nm².", "search": "The learned potential PET-MAD with D3 and another learned potential proposed poses from 240 starts and 48 further moves. DFT took a few steps in 13 trials, and went on to relax 6. The search was for the whole molecule, and didn't look for its reactions, whose products may lie much lower. Starts were put in contact, so a barrier may lie between the gas and a structure here.", "known_errors": "This sort of face wasn't checked against measurements. On others r²SCAN+rVV10 mostly bound small adsorbates too strongly, with mean errors of 23% for atoms, radicals and CO on bare metals, 31% for other molecules there and 41% on bare conducting compounds. Against the RPA on its own structures, on Cu, Ru, Mo and TiN, r²SCAN+rVV10 bound molecules more strongly by 0.42 eV on average (44%, in 38 cases), and atoms and radicals by 0.45 eV (12%, in 17). rev-vdW-DF2 did so by 21% and 13%. In 70 random cases, two searches that were at least as thorough as this one differed by over 0.05 eV in five (by up to 1.2 eV, or about 50%), and in a sixth only one of them found a minimum with the molecule whole. So a lower structure is missed in a few per cent or more. In 25 cases, 1.3 to 2 times the area moved the energy by 0.02 eV on average (1%), and 0.19 at most. On ten metallic faces two more held layers moved CO's and O's energies by 0.06 eV on average (2%), and by 0.13 at most.", "notes": ["This five-layer slab takes a (1×2) distortion of up to 0.5 Å, which is calculated and not a measured one, and an adsorbate can change it.", "The energies count from a single molecule, but its vapour can be largely dimers or larger clusters, from which it would bind less strongly.", "The energies here count from a higher, metastable form."], "doubts": ["Some of these results are doubtful; see the notes after them."], "adsorption_energy_eV": {"r²SCAN+rVV10": -1.9, "rev-vdW-DF2": -1.6, "vdW-DF2": -0.64}, "agreement": "The 3 functionals agree on the sign. They span 1.26 eV, or 66% of r²SCAN+rVV10's value.", "the_same_from_half_of_[AlMe2Cl]2_eV": {"r²SCAN+rVV10": -1.18, "rev-vdW-DF2": -0.96, "vdW-DF2": -0.11}, "lower_product_from_another_start": {"about": "So in r²SCAN+rVV10 the whole adsorbate is at best metastable. The barrier to this wasn't calculated and may be high, and other products may lie lower.", "binding": "It is split into CH3AlCl (bonded to the surface's Ni and Si) and CH3 (bonded to the surface's Si). Within the adsorbate 1 Al–C bond opened.", "energy_from_the_same_zero_eV": {"r²SCAN+rVV10": -2.53, "rev-vdW-DF2": null, "vdW-DF2": -1.27}, "why_null": {"rev-vdW-DF2": "In that functional the slab distorted far from the adsorbate, so its energy isn't that of binding alone."}}, "log10_of_the_desorption_rate_per_s": {"about": "Only an estimate, which takes the binding energy for the barrier. Its prefactor of 1e16 per second is assumed, and could be off by two or three powers of ten. Each 0.1 eV of error in the energy is about another, and r²SCAN+rVV10 mostly binds too strongly, so the true rate is probably higher, and may lie outside the range. A reaction may come first.", "150 °C": {"r²SCAN+rVV10": -7, "range_over_the_functionals": [-7, 8]}, "300 °C": {"r²SCAN+rVV10": -1, "range_over_the_functionals": [-1, 10]}}, "in_r²SCAN+rVV10": {"geometry": {"about": "A bond here is a distance within 0.4 Å of the sum of two covalent radii, or 0.3 Å with H.", "binding": "Its Al is bonded to 2 Ni of the surface; its Cl is bonded to 1 Si of the surface; 1 of its C is bonded to 1 Ni of the surface.", "bonds_to_the_surface": {"adsorbate Al (which had bonds to 2 C and 1 Cl) to surface Ni": {"ang": [2.43, 2.44], "bond_index_ICOBI": [0.34, 0.2]}, "adsorbate Cl (which had bonds to 1 Al) to surface Si": {"ang": [2.23], "bond_index_ICOBI": [0.59]}, "adsorbate C (which had bonds to 1 Al and 3 H) to surface Ni": {"ang": [2.23], "bond_index_ICOBI": [0.17]}}, "height_of_its_lowest_Cl_over_the_outermost_Ni_and_Si_ang": 2.11, "its_most_changed_bonds_free_and_adsorbed_ang": {"Al–Cl": [[2.112, 2.458]], "Al–C": [[1.937, 2.045], [1.937, 1.943]]}, "angles_free_and_adsorbed_deg": {"at its bonded Al": [[116.4, 116.5, 127.1], [93.6, 106.6, 113.9]]}, "largest_move_in_the_slab_but_for_H_ang": {"Ni": 0.34}, "shortest_distance_to_its_periodic_images_ang": 5.82}, "parts_of_the_energy_eV": {"straining_the_slab": 0.21, "straining_the_adsorbate": 1.69, "between_its_periodic_images_without_the_slab": -0.02, "joining_the_two_in_those_shapes": -3.78}, "rVV10's_term_within_the_whole_eV": -0.45, "bader_charges_e": {"net_on_the_adsorbate's_atoms": 0.05, "at_its_closest_bonds_before_and_after": {"adsorbate Al (which had bonds to 2 C and 1 Cl)": [2.36, 2.27], "adsorbate Cl (which had bonds to 1 Al)": [-0.85, -0.82], "surface Si": [0.28, 0.65], "adsorbate C (which had bonds to 1 Al and 3 H)": [-0.77, -0.73]}}, "dipole_of_the_free_adsorbate_debye": 2.09, "work_function_clean_and_covered_eV": [4.81, 4.46], "d_band_centre_of_the_clean_site_from_the_fermi_level_eV": {"Ni": -1.92}, "other_relaxed_structures": [{"binding": "Its Al is bonded to 2 Ni of the surface; its Cl is bonded to 1 Si of the surface; 1 of its C is bonded to 1 Ni of the surface.", "closest_bonds": ["adsorbate Al (which had bonds to 2 C and 1 Cl) to surface Ni, 2.38 Å", "adsorbate Al (which had bonds to 2 C and 1 Cl) to surface Ni, 2.55 Å"], "energy_from_the_same_zero_eV": -1.77}, {"binding": "Its Cl is bonded to 1 Si of the surface; its Al is bonded to 1 Si of the surface.", "closest_bonds": ["adsorbate Cl (which had bonds to 1 Al) to surface Si, 2.23 Å", "adsorbate Al (which had bonds to 2 C and 1 Cl) to surface Si, 2.52 Å"], "energy_from_the_same_zero_eV": -1.68}], "structure": {"about": "In Å, from the slab's nearest atom, with z along the outward normal.", "cell_ang": [[10.179, 0.0, 0.0], [0.0, 11.095, 0.0], [0.0, 0.0, 28.0]], "adsorbate": ["Al 1.61 -0.20 1.83", "C 2.53 -1.02 3.33", "H 2.22 -0.57 4.28", "H 3.61 -0.92 3.23", "H 2.31 -2.09 3.38", "C -0.37 0.19 2.19", "H -1.20 0.66 1.64", "H -0.11 0.95 2.94", "H -0.78 -0.68 2.69", "Cl 2.24 2.17 1.82"], "nearest_atoms_of_the_slab": ["Ni 0.00 0.00 0.00", "Si 1.64 1.63 -0.26", "Ni 2.52 -0.62 -0.39", "Ni -2.55 -0.61 -0.40", "Si -3.44 1.56 -0.34", "Si -1.41 0.98 -1.64", "Si -0.83 -2.19 -0.33", "Si 1.81 -3.09 -0.29", "Si 4.19 4.36 -0.29", "Ni 2.60 3.28 -1.70", "Si 4.33 -2.08 -0.31", "Si 0.86 -0.81 -1.93"]}}, "as_the_other_functionals_relaxed_it": {"rev-vdW-DF2": {"lattice_longer_by_percent": 0.9, "binding": "Its Al is bonded to 2 Ni of the surface; its Cl is bonded to 1 Si of the surface; 1 of its C is bonded to 1 Ni of the surface. Within the slab 4 Ni–Si bonds formed.", "bond_from_its_Al_to_Ni_ang": 2.45, "clean_slab's_largest_move_from_r²SCAN+rVV10's_scaled_one_ang": 0.5}, "vdW-DF2": {"lattice_longer_by_percent": 4.0, "binding": "Its Al is bonded to 1 Ni of the surface; its Cl is bonded to 1 Si of the surface.", "bond_from_its_Al_to_Ni_ang": 2.54, "clean_slab's_largest_move_from_r²SCAN+rVV10's_scaled_one_ang": 0.5}}, "orbital_levels_from_the_vacuum_eV": {"about": "An empty level within 1.2 eV of the vacuum is left out.", "r²SCAN+rVV10": {"free_adsorbate": {"highest_filled": -6.88}}}, "notes_on_the_results": {"doubts": ["In rev-vdW-DF2 an atom of the slab far from the adsorbate moved by 0.4 Å, so that value may depend on the size of the cell, and compare two forms of the slab."]}, "runs_below": "They are those on the slab with its adsorbate, and any that ran out of memory. The references' had like inputs, and are left out with their warnings. The first steps were stopped after six on purpose, which the DFT code can call a failure.", "run_times": ["relaxations with a learned potential, and not DFT (90 atoms): 41 s on one shared H100.", "search for poses with the learned potential PET-MAD-S 1.6.0 and D3 (90 atoms): 552 s on 16 vCPUs (Intel Xeon).", "r²SCAN+rVV10 first steps from several poses in the DFT code, 4 runs (90 atoms): 538 to 1,943 s each on 8 vCPUs (AMD EPYC, Intel Xeon).", "r²SCAN+rVV10 relaxation, 6 runs (90 atoms): 67 to 364 s each on 8 vCPUs (AMD EPYC).", "run in the DFT code that needed more memory, 2 runs: 62 to 683 s each on 8 vCPUs (AMD EPYC).", "r²SCAN+rVV10 single point (90 atoms): 587 s on 16 vCPUs (AMD EPYC).", "r²SCAN+rVV10 single point, 3 runs (90 atoms): 322 to 595 s each on 8 vCPUs (AMD EPYC).", "rev-vdW-DF2 relaxation, 2 runs (90 atoms): 168 to 194 s each on 8 vCPUs (AMD EPYC).", "rev-vdW-DF2 single point, 2 runs (90 atoms): 102 to 142 s each on 8 vCPUs (AMD EPYC).", "vdW-DF2 relaxation, 2 runs (90 atoms): 689 to 1,047 s each on 8 vCPUs (AMD EPYC, Intel Xeon).", "vdW-DF2 single point, 2 runs (90 atoms): 78 to 109 s each on 8 vCPUs (AMD EPYC)."]}